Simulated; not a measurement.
{"formula": "Dy2O3", "space_group": "Ia-3", "property": "the gap's shift by zero-point motion and by warming, and its slope", "method": {"name": "the gap with temperature, starting from the crystal as relaxed in r²SCAN", "program": "ABINIT 10.8.3; the learned potential PET-OMat; our DFT code", "settings": {"functional": "PBEsol"}, "run_in": "PBEsol", "by_quantity": ["band gap: r²SCAN's gap plus its shift to 300 K, by PBEsol's harmonic phonons, and in part a learned potential's expansion of a structure that it relaxed and DFT didn't", "slope of the gap with temperature, zero-point shift of the gap: PBEsol's harmonic phonons, and in part a learned potential's expansion of a structure that it relaxed and DFT didn't"], "in_general": "Second-order perturbation theory (Allen, Heine and Cardona, non-adiabatic) shifts the ground state's band edges by PBEsol's or r²SCAN's harmonic phonons, corrected for long polar waves. Thermal expansion comes from a learned potential, which relaxes the crystal itself, and its effect from the ground state's method. Anharmonicity, spin–orbit coupling and excitons are omitted. PBE's zero-point shifts mostly lie within 25% of measured ones (Miglio and others, 2020), and slopes are usually too gentle. A run that names no functional takes r²SCAN where the tool allows that for the crystal, and otherwise PBEsol. In our tests on 15 crystals, r²SCAN's zero-point shifts were 40% over measured ones at the median. PBEsol's shifts are ABINIT's or Quantum ESPRESSO 7.5's, with our own pseudopotentials. r²SCAN's are VASP's, from displaced supercells. Our scripts join the sums and work out α, the expansion, supercells' force constants and, outside ABINIT, the longest waves.", "caveats": ["Our PAW files hold the 4f electrons of Dy in the core, as those of a trivalent ion, so its 4f moments and levels are left out unless a method treats that shell by name."]}, "caution": "Some of these results are doubtful; see the notes after them.", "structure": {"cell": {"a": 10.598}, "sites": [["Dy", "8a", 0, 0, 0], ["Dy", "24d", 0.2825, 0, 0.25], ["O", "48e", 0.0986, 0.141, 0.6295]], "relaxed_in": "r²SCAN", "starting_structure": "a calculated one from the Materials Project"}, "values": {"zero-point_shift_of_the_gap_in_meV": -458, "shift_of_the_gap_at_300_K_from_the_static_crystal's_in_meV": -595, "change_of_the_gap_with_temperature_near_300_K_in_meV/K": -0.823, "change_of_the_gap_with_temperature_near_300_K_at_a_fixed_lattice_in_meV/K": -0.738, "zero-point_shift_of_the_gap_at_a_fixed_lattice_in_meV": -434, "shift_of_the_gap_at_300_K_at_a_fixed_lattice_in_meV": -557, "band_gap_at_300_K_in_eV": 3.9, "Fröhlich_coupling_α_of_the_more_strongly_coupled_carrier": 5.5, "electronic_permittivity_in_PBEsol": 4.1, "static_permittivity_in_PBEsol": 15.4, "mean_energy_of_the_polar_phonons_in_PBEsol_in_meV": 66}, "notes_on_the_results": {"notes": ["The gap with temperature, by the non-adiabatic theory of Allen, Heine and Cardona in ABINIT, with PBEsol's electrons and harmonic phonons in the ground state's own cell. Relaxed again in PBEsol, the atoms move by up to 0.01 Å. Between the ground state's band edges PBEsol has a gap of 3.90 eV.", "At a fixed lattice, zero-point motion moves the valence edge (at a point near k = (0.5, 0, 0)) by +274 meV and the conduction edge (at Γ) by −160, and so the gap by −434. At 300 K these are +338, −219 and −557 meV.", "For comparison, the long-range field of polar phonons alone would bind a hole by 364 meV (α = 5.5, with ⟨√m⟩² = 4.6 electron masses), and an electron by 116 meV (α = 1.8, with ⟨√m⟩² = 0.47 electron masses). That is Fröhlich's αħω, with ε∞ = 4.1, ε₀ = 15.4 and a mean polar phonon of 66 meV.", "The phonons' mean energy is 36 meV. The atoms' root mean square displacements along one axis at 0 and 300 K are, in pm: O 5.5 and 7.6; Dy 3.0 and 6.3.", "The thermal expansion is by the quasi-harmonic approximation to first order, in the learned potential PET-OMat, on a structure that the potential relaxed and DFT didn't. Put on the ground state's own cell, it changes the volume by +0.60% at 0 K and +0.97% at 300 K. In r²SCAN that moves the gap by −24 and −38 meV, with a slope of −0.085 meV/K near 300 K. Such potentials' expansions are typically 10 to 20% off measurement. No other learned potential that this tool uses knows all its elements, to check that by.", "In all, the gap lies −458 meV from the static crystal's at 0 K, and −595 meV at 300 K. Near 300 K it changes by −0.823 meV/K: −0.738 by vibrations and −0.085 by expansion. With r²SCAN's static gap of 4.50 eV, that leaves 3.90 eV at 300 K.", "The phonons were calculated on one mesh, 2×2×2, and interpolated to 8×8×8, with ABINIT's correction for longer polar waves. Halving the finer mesh moves the shifts at 0 and 300 K by 26 and 22 meV, and the slope by 0.02 meV/K. A hole couples so strongly that it may well trap itself, which this theory leaves out. The sum's broadening, of 20 meV, makes the polar phonons' part of the slope a tenth or two too steep. The pseudopotential of Dy, with 4f in the core, is of a set whose lattices were up to 1% smaller than our DFT code's, so the phonons may be a few per cent too soft."], "on_the_method": {"caveats": ["A hole couples so strongly that it may well trap itself, which this theory leaves out.", "The pseudopotential of Dy, with 4f in the core, is of a set whose lattices were up to 1% smaller than our DFT code's, so the phonons may be a few per cent too soft.", "Its expansion is a learned potential's. Such potentials' expansions are typically 10 to 20% off measurement."]}}, "run_times": {"this_calculation": ["The learned potential PET-OMat, relaxation, and quasi-harmonic phonons in supercells (40-atom unit cell): 92 s on 16 vCPUs (Intel Xeon).", "Our DFT code, r²SCAN single point, 4 runs (40 atoms, 4×4×4 k-mesh): 6 to 7 s each on 16 vCPUs (AMD EPYC), summing to 26 s.", "Our DFT code, r²SCAN single point with band energies, 4 runs (40 atoms, 3×3×3 k-mesh, bands at 7 k-points): 9 to 10 s each on 16 vCPUs (AMD EPYC), summing to 38 s."]}}